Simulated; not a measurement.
{"title": "A matched pair for the selective deposition of Mo: MoO₂Cl₂, with no inhibitor, on hydroxylated Si and on HfO₂", "precursor": "MoO₂Cl₂ [dichlorodioxomolybdenum]", "co-reactant": "H₂ [hydrogen]", "series": ["Selective deposition: MoO₂Cl₂ [dichlorodioxomolybdenum], with no inhibitor, on two surfaces. The first is each member in turn, and the second is amorphous HfO₂ with 6.7 OH per nm²"], "method": "Plane-wave PAW DFT, on periodic slabs. Learned potentials quenched any glass and proposed the poses and paths, and r²SCAN+rVV10 refined the lowest, so it gives the structures, bond lengths and charges. The other functionals' energies are single points on those structures, with hybrids only where the slab has a gap. A lower pose or path may exist, and only a few sorts of first reaction were searched.", "known_errors": "Such calculations failed our test of whether they predict a measured selectivity. A kinetic rule, which we fixed beforehand, turned their energies into a call of growth on one surface, on the other, or with no selectivity. It was right for 22 of 50 published cases (44%), where always saying “no selectivity” is right for 25. Of the 25 selective cases it got 6 and had 3 backwards, and it called 9 of the other 25 selective. Where all the functionals agreed it was right for 19 of 38. On 24 further cases it got 11, as does that same guess. This tests the slabs, the energies and that rule together, and says nothing of any one energy's accuracy. The simpler comparisons of rates that are given here weren't tested themselves, and neither they nor the methods' agreement should be read as a forecast of whether or where a film grows. Each surface is one small, ideal patch, which is taken to stay as it is. A rate is that of the most reactive site that was found, however scarce, so a face with few such sites can seem as reactive as one with many. Steps, grain boundaries, dirt, later reactions, the precursor's decomposition in the gas and the growth of nuclei are left out, so a ratio of first steps' rates isn't a film's selectivity. This method's transition states missed our check against measurements: r²SCAN+rVV10 put 18 of 19, mostly of small molecules on silicon and metals, lower against the gas than experiments do, and was off by 0.38 eV on average (76% of their mean size, or 3.7 decades in a rate at 250 °C), and rev-vdW-DF2 by 0.30 eV (59%). A second check judged r²SCAN+rVV10's mean errors by pass marks that we fixed beforehand. Its measurements are mostly of small molecules, and its desorptions mostly of weakly bound ones, near 200 K. The 55 free-energy barriers to desorption from metals were 22% off, mostly too high, which passes, but is no better than guessing one value for all (rev-vdW-DF2 was 30% off, mostly too low, and misses). Without Au and Ag r²SCAN+rVV10's error is 32%, which would miss. The 31 on bare oxides and graphite were 18% off, which passes (rev-vdW-DF2 was 29% off, and misses). The 20 prefactors of desorption were 1.5 decades off, mostly too high, which only just passes, but is no better than guessing one value for all. The 16 free-energy barriers to a first reaction on metals were 26% off, mostly too low, which misses (rev-vdW-DF2 was 26% off, mostly too low, and misses). The 14 free-energy barriers to a layer's decomposition on metals were 51% off, mostly too high, which misses, and is no better than guessing one value for all (rev-vdW-DF2 was 50% off, and misses). The worst was four times too high, in a perfect layer that left its fragments no free site, and 3 more layers gave no value. The 10 chances that a precursor reacts at a collision were 4.2 decades off, too high in 8, which misses, and is no better than guessing one value for all (rev-vdW-DF2 was 4.0 decades off, too high in 8, and misses). About half of those references are our estimates from the dose that saturates a face, whereas the calculation is for its best site. The 12 chances that H₂ or CH₄ reacts at a collision with a metal were 1.6 decades off, too high in 12, which passes (rev-vdW-DF2 was 1.0 decades off, too high in 10, and passes). The 43 full layers' densities were 27% off, which misses. On metals the outcome was right for 42 of 43 molecules that react on heating, and 18 of 27 that leave whole, which misses. Another 5 of its slowest cases hadn't ended. No rate was checked for a precursor of Mo, Ru or Hf, on a native oxide, or for any precursor on a layer.", "definitions": "Energies are electronic ones, in eV, with no zero-point term. A binding energy, a top and a reaction energy count from the surface and the molecule apart, and are negative where they lie lower. A reaction's top is its highest saddle, or what stands in for one, and its products may lie higher still. Its barrier is that top above the whole molecule's bound state, as it's given. No barrier was searched between that state and the gas or a path's start, so the desorption barrier is taken as the binding's size. A reaction's values are those of the site where its path was followed, and its product may lie lower at another. A table of the fastest reaction's rates takes each method's own fastest at each temperature. A star marks what is bound to the surface, and ·H a molecule or ligand that has taken up a hydrogen.", "rates": {"about": "Rates are by transition-state theory, from each named method's energies on r²SCAN+rVV10's structures, with a value for each temperature. The spread is the range of the methods' logarithms. rev-vdW-DF2 and optB88-vdW are close kin, so their agreement shows little. Gases are ideal, with their translation, rigid rotation, symmetry number and spin. Calculated vibrations are r²SCAN+rVV10's harmonic ones, of the whole molecule and of the surface's light atoms that it engages. A small imaginary one counts as real, and any under 50 cm⁻¹ is raised to that. Estimated vibrations come from a rule of ours, which turns a gas's rigid motions into soft vibrations and is fitted to calculated ones, so their prefactors are only typical ones. On 919 calculated states, most of them outside that fit, it misses the free energy's thermal part by 12% on average (about 13-fold in a rate at 280 °C), and by far more with bulky ligands, so it's shifted to match a like calculated state where there is one. Where H₂ meets a precursor's fragment, the estimate for a top or an added product is instead the median of the like calculated ones, which misses those by 7% on average. Every site is taken to cover 0.2 nm², to match the calculated one, to ignore its neighbours and to trap each molecule that strikes it while it's empty. Desorption follows from that by detailed balance. “At once” marks a constant over kT/h, about 10¹³ s⁻¹, where this theory fails and no spread is given. A reaction's rate is how fast an unreacted site is converted for good, if that were its only reaction. A product can fall back until its by-product leaves, or until a further step uses it up, which is assumed to take a second. Only the time that a site spends unreacted is counted, so a rate can exceed that step's. The rate includes the wait for a molecule, so it can't exceed the collisions, and methods that all reach that limit may still differ on the barrier. Tunnelling, other conformers and a weakly bound molecule's free gliding are left out, so the spread isn't the whole error. These are single steps on an ideal face, and not rates of growth.", "celsius": [250, 400, 550], "pressures_Pa": {"precursor": 10, "co-reactant": 100}}, "surfaces": {"hydroxylated Si": {"is": "Si(100)-(2×1), with one OH and one H on each dimer, and every OH on the same side of the row", "slab's_band_edges_from_the_vacuum_eV": {"r²SCAN+rVV10": {"highest_filled": -4.92, "lowest_empty": -3.38}, "HSE06-D3(BJ)": {"highest_filled": -5.22, "lowest_empty": -3.23}}}, "HfO₂": {"is": "amorphous HfO₂ with 6.7 OH per nm²", "note": "This is one patch of 1.2 nm² of one glass, whose sites differ from each other and from other patches'.", "slab's_band_edges_from_the_vacuum_eV": {"r²SCAN+rVV10": {"highest_filled": -5.69, "lowest_empty": -1.4}, "HSE06-D3(BJ)": {"highest_filled": -6.39, "lowest_empty": -1.07}}}}, "precursor_on_the_clean_surfaces": {"hydroxylated Si": {"cell": "1.18 nm², 84 atoms before the gas, 2×2 k-points and 540 eV", "whole_molecule": {"held_by": "1 bond between its Mo and the face's O, 1 hydrogen bond between its O and the face's H and 1 hydrogen bond between its Cl and the face's H", "shortest_distances_Å": {"its Mo to the face's O": 2.26, "its O to the face's H": 1.91, "its Cl to the face's H": 2.51}, "its_most_stretched_bond": "Mo–Cl, by 3%", "binding_energy_eV": {"r²SCAN+rVV10": -0.95, "rev-vdW-DF2": -0.83, "optB88-vdW": -0.98, "HSE06-D3(BJ)": -1.05, "spread": "0.22 eV (23%)"}, "vibrations": "calculated", "desorption": {"log10_prefactor_per_second_at_400_C": 17.8, "log10_rate_constant_per_second": {"r²SCAN+rVV10": [10.0, 11.8, 12.8], "rev-vdW-DF2": [11.1, 12.7, "at once"], "optB88-vdW": [9.7, 11.5, 12.7], "HSE06-D3(BJ)": [9.0, 11.0, 12.2], "spread": [2.1, 1.7, null]}}}, "fastest_reaction_by_r²SCAN+rVV10_at_400_C": {"equation": "O–H* + MoO₂Cl₂ → O–MoO₂Cl* + HCl", "sort": "exchange of its Cl with the face's O–H", "lengths_at_its_top_Å": {"O–H, parting": 1.38, "H–Cl, forming": 1.42, "Mo–O, forming": 2.01}, "barrier_eV": {"r²SCAN+rVV10": 0.7, "rev-vdW-DF2": 0.69, "optB88-vdW": 0.72, "HSE06-D3(BJ)": 0.76, "spread": "0.07 eV (10%)"}, "reaction_energy_with_the_by_product_in_the_gas_eV": {"r²SCAN+rVV10": -0.21, "rev-vdW-DF2": -0.16, "optB88-vdW": -0.27, "HSE06-D3(BJ)": -0.34, "spread": "0.18 eV (86%)"}, "desorption_barrier_of_the_by_product_eV": {"r²SCAN+rVV10": 0.15, "rev-vdW-DF2": 0.09, "optB88-vdW": 0.14, "HSE06-D3(BJ)": 0.11, "spread": "0.06 eV (40%)"}, "vibrations": "calculated", "log10_prefactor_per_second_at_400_C": 12.9}, "log10_rate_of_the_fastest_reaction_per_site_per_second": {"r²SCAN+rVV10": [1.6, 1.0, 0.7], "rev-vdW-DF2": [0.5, 0.2, 0.0], "optB88-vdW": [1.7, 1.1, 0.8], "HSE06-D3(BJ)": [2.0, 1.3, 1.0], "spread": [1.5, 1.1, 1.0]}, "other_reactions": [{"equation": "Si–H* + MoO₂Cl₂ → Si–(MoO₂Cl₂·H)*", "r²SCAN+rVV10": {"reaction_energy_eV": -0.83}, "notes_on_the_results": {"doubts": ["At 400 °C its product mostly falls back."]}}, {"equation": "O–H* + MoO₂Cl₂ → O–MoOCl₂(OH)*", "doubts": ["Some of these results are doubtful; see the notes after them."], "r²SCAN+rVV10": {"reaction_energy_eV": -0.91}, "notes_on_the_results": {"doubts": ["At 400 °C its product mostly falls back.", "Its saddle is DFT's version of a proposed path's top, and wasn't joined to the reactants and the product, so a higher one may lie on the way."]}}, {"equation": "MoO₂Cl₂ → MoOCl₂(H)* + O*, with what it took from the face in brackets", "r²SCAN+rVV10": {"reaction_energy_eV": -2.15}, "notes_on_the_results": {"doubts": ["Bonds other than its own changed too, and the energies include that."]}}]}, "HfO₂": {"cell": "1.19 nm², 105 atoms before the gas, 1×1 k-points and 540 eV", "doubts": ["Some of these results are doubtful; see the notes after them."], "whole_molecule": {"held_by": "2 bonds between its Mo and the face's O, 1 bond between its O and the face's Hf, 1 hydrogen bond between its Cl and the face's H and 1 hydrogen bond between its O and the face's H", "shortest_distances_Å": {"its Mo to the face's O": 2.07, "its O to the face's Hf": 2.21, "its Cl to the face's H": 2.14}, "its_most_stretched_bond": "Mo–Cl, by 9%", "bader_charge_of_the_bound_molecule_e": -0.22, "binding_energy_eV": {"r²SCAN+rVV10": -1.92, "rev-vdW-DF2": -1.5, "optB88-vdW": -1.7, "HSE06-D3(BJ)": -1.88, "ωB97M-V": -1.86, "spread": "0.42 eV (22%)"}, "vibrations": "calculated", "desorption": {"log10_prefactor_per_second_at_400_C": 18.1, "log10_rate_constant_per_second": {"r²SCAN+rVV10": [0.8, 4.7, 7.1], "rev-vdW-DF2": [4.8, 7.8, 9.7], "optB88-vdW": [3.0, 6.4, 8.5], "HSE06-D3(BJ)": [1.3, 5.0, 7.4], "ωB97M-V": [1.4, 5.1, 7.5], "spread": [4.0, 3.1, 2.6]}}}, "fastest_reaction_by_r²SCAN+rVV10_at_400_C": {"equation": "O–H* + MoO₂Cl₂ → O–MoO₂Cl* + HCl", "doubts": ["Some of these results are doubtful; see the notes after them."], "sort": "exchange of its Cl with the face's O–H", "lengths_at_its_top_Å": {"O–H, parting": 1.37, "H–Cl, forming": 1.44, "Mo–O, forming": 1.89}, "barrier_eV": {"r²SCAN+rVV10": 0.59, "rev-vdW-DF2": 0.48, "optB88-vdW": 0.54, "HSE06-D3(BJ)": 0.46, "ωB97M-V": 0.71, "spread": "0.25 eV (42%)"}, "reaction_energy_with_the_by_product_in_the_gas_eV": {"r²SCAN+rVV10": -1.02, "rev-vdW-DF2": -0.77, "optB88-vdW": -0.89, "HSE06-D3(BJ)": -1.1, "ωB97M-V": -1.01, "spread": "0.33 eV (32%)"}, "the_same_with_the_product_settled_to_a_lower_form_which_the_rates_do_not_use_eV": {"r²SCAN+rVV10": -1.22, "rev-vdW-DF2": -0.93, "optB88-vdW": -1.05, "HSE06-D3(BJ)": -1.31, "ωB97M-V": -1.21, "spread": "0.38 eV (31%)"}, "desorption_barrier_of_the_by_product_eV": {"r²SCAN+rVV10": 0.36, "rev-vdW-DF2": 0.33, "optB88-vdW": 0.36, "HSE06-D3(BJ)": 0.38, "ωB97M-V": 0.28, "spread": "0.10 eV (28%)"}, "vibrations": "calculated", "log10_prefactor_per_second_at_400_C": 12.4, "notes_on_the_results": {"doubts": ["An approximate top stands in for its transition state, so its rate is rough.", "Its top is a saddle that a separate search of ours found, and wasn't converged again here."]}}, "log10_rate_of_the_fastest_reaction_per_site_per_second": {"r²SCAN+rVV10": [4.2, 4.2, 4.1], "rev-vdW-DF2": [4.2, 4.2, 4.0], "optB88-vdW": [4.2, 4.2, 4.1], "HSE06-D3(BJ)": [4.2, 4.2, 4.1], "ωB97M-V": [4.2, 4.2, 4.1], "spread": [0.0, 0.0, 0.1]}, "other_reactions": [{"equation": "MoO₂Cl₂ → MoO₂Cl* + Cl*", "doubts": ["Some of these results are doubtful; see the notes after them."], "r²SCAN+rVV10": {"reaction_energy_eV": -1.87}, "notes_on_the_results": {"doubts": ["At 400 °C its product mostly falls back.", "One of its bonds parts where no saddle was located, so its saddle is that of another stage.", "Its saddle is very loose, or another motion's."]}}, {"equation": "O–H* + MoO₂Cl₂ → O–MoOCl₂(OH)*", "doubts": ["Some of these results are doubtful; see the notes after them."], "r²SCAN+rVV10": {"reaction_energy_eV": -1.96}, "notes_on_the_results": {"doubts": ["At 400 °C its product mostly falls back.", "Its reaction energy is that of a lower form of the product, to which no way was calculated."]}}], "notes_on_the_results": {"doubts": ["D3's coefficients for Mo switch near these structures, by a step of about 0.09 eV for each such atom, so HSE06-D3(BJ)'s values are less sure."]}}}, "co_reactant_on_what_the_precursor_leaves_at_250_C": {"HfO₂": {"the_fragment": "It's the product of O–H* + MoO₂Cl₂ → O–MoO₂Cl* + HCl. The fragment is taken as given. By r²SCAN+rVV10 at 250 °C and 10 Pa it forms at 10^4.2 s⁻¹ for each site. That first reaction has doubts of its own. An atom that is called the face's may be the fragment's.", "cell": "1.19 nm², 108 atoms before the gas, 1×1 k-points and 540 eV", "doubts": ["Some of these results are doubtful; see the notes after them."], "whole_molecule": {"held_by": "no bond or hydrogen bond, going by distances", "shortest_distances_Å": {"its H to the face's Hf": 3.26}, "bader_charge_of_the_bound_molecule_e": 0.0, "binding_energy_eV": {"r²SCAN+rVV10": -0.11, "rev-vdW-DF2": -0.09, "optB88-vdW": -0.12, "HSE06-D3(BJ)": -0.13, "ωB97M-V": -0.13, "spread": "0.04 eV (36%)"}, "vibrations": "calculated", "desorption": {"log10_prefactor_per_second_at_400_C": 12.9, "log10_rate_constant_per_second": {"r²SCAN+rVV10": [12.9, 12.9, 12.9], "rev-vdW-DF2": ["at once", 13.1, 13.0], "optB88-vdW": [12.8, 12.9, 12.8], "HSE06-D3(BJ)": [12.7, 12.8, 12.8], "ωB97M-V": [12.7, 12.8, 12.8], "spread": [null, 0.3, 0.2]}}}, "fastest_reaction_by_r²SCAN+rVV10_at_400_C": {"equation": "MoO₂Cl* + H₂ → MoHO₂* + HCl", "sort": "transfer of its hydrogen to the fragment's Cl", "lengths_at_its_top_Å": {"H–H, parting": 0.98, "H–Cl, forming": 1.57, "Mo–H, forming": 1.86}, "barrier_eV": {"r²SCAN+rVV10": 1.25, "rev-vdW-DF2": 1.19, "optB88-vdW": 1.25, "HSE06-D3(BJ)": 1.26, "ωB97M-V": 1.45, "spread": "0.26 eV (21%)"}, "top_eV": {"r²SCAN+rVV10": 1.14, "rev-vdW-DF2": 1.1, "optB88-vdW": 1.13, "HSE06-D3(BJ)": 1.13, "ωB97M-V": 1.32, "spread": "0.22 eV (19%)"}, "reaction_energy_with_the_by_product_in_the_gas_eV": {"r²SCAN+rVV10": 1.45, "rev-vdW-DF2": 1.33, "optB88-vdW": 1.4, "HSE06-D3(BJ)": 1.32, "ωB97M-V": 1.21, "spread": "0.24 eV (17%)"}, "desorption_barrier_of_the_by_product_eV": {"r²SCAN+rVV10": 0.41, "rev-vdW-DF2": 0.37, "optB88-vdW": 0.4, "HSE06-D3(BJ)": 0.39, "ωB97M-V": 0.15, "spread": "0.26 eV (63%)"}, "vibrations": "calculated", "log10_prefactor_per_second_at_400_C": 10.5}, "log10_rate_of_the_fastest_reaction_per_site_per_second": {"r²SCAN+rVV10": [-7.9, -5.2, -3.6], "rev-vdW-DF2": [-7.3, -4.9, -3.4], "optB88-vdW": [-7.6, -5.1, -3.5], "HSE06-D3(BJ)": [-7.6, -5.1, -3.5], "ωB97M-V": [-9.5, -6.6, -4.7], "spread": [2.2, 1.7, 1.3]}, "other_reactions": [{"equation": "MoO₂Cl* + H₂ → MoHOCl(OH)*", "r²SCAN+rVV10": {"top_eV": 1.35, "reaction_energy_eV": 0.51}, "notes_on_the_results": {"doubts": ["At 400 °C its product mostly falls back."]}}], "notes_on_the_results": {"doubts": ["D3's coefficients for Mo switch near these structures, by a step of about 0.09 eV for each such atom, so HSE06-D3(BJ)'s values are less sure."]}}}, "comparison": {"about": "These are calculated steps on ideal slabs, and no forecast of whether or where a film grows, even where the methods agree. A rule that we built on such steps called 22 of 50 published cases of selective deposition rightly (44%), where always saying “no selectivity” gets 25. What follows comes from the same states as the rates above. The precursor's uptake is how often an empty site gains it for at least a second. Where the bound molecule stays that long, every collision is assumed to count, less any that a calculated saddle before that state turns back. Otherwise it's the collisions times the chance of its likeliest reaction that leaves its central atom there. It has a range where a product can fall back or carry that atom off, or where the whole molecule, if it ignored its neighbours, would fill most sites but leaves within a second, as the further step that uses that state up takes a second or no time. Where r²SCAN+rVV10 has a by-product leave within that second, its calculated exit is the further step, and gives no range.", "log10_of_the_precursor's_uptake_on_hydroxylated Si_over_that_on_HfO₂": {"r²SCAN+rVV10": [-2.6, -3.2, -3.5], "rev-vdW-DF2": [-3.7, -4.0, -4.0], "optB88-vdW": [-2.5, -3.1, -3.3], "HSE06-D3(BJ)": [-2.2, -2.8, -3.2], "spread": [1.5, 1.2, 0.8]}, "at_400_C": "By r²SCAN+rVV10, on hydroxylated Si the precursor is taken up by reacting (O–H* + MoO₂Cl₂ → O–MoO₂Cl* + HCl), at about 10^1 s⁻¹. On HfO₂ the precursor is taken up by reacting (O–H* + MoO₂Cl₂ → O–MoO₂Cl* + HCl), at very roughly 10^4 s⁻¹. On HfO₂ the top is approximate, so the rate is rough. Its calculated uptake is at least tenfold faster on HfO₂ by all 4 methods. It's over 1 s⁻¹ on both by all 4 methods."}}